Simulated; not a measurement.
{"material": "amorphous Ga₀.₆Al₀.₄O₁.₅ on InP", "family": "amorphous insulators on silicon, germanium and other cubic channels", "design": {"channel": "InP", "host": "Ga", "guest": "Al", "share": 0.4, "nitrogen": 0}, "what": "one periodic stack of amorphous Ga₀.₆Al₀.₄O₁.₅ and InP(001), with two interfaces", "formula": "Al27Ga41In48O114P40", "method": "A stack is periodic, with two abrupt interfaces on InP(001), and has no native oxide, interlayer, hydrogen or fixed charge. Both of the channel's faces end in In. The insulator has just enough extra anions to take the electrons of the faces' cut bonds. The insulator was melted and quenched between the faces by the learned potential PET-MAD, with every mass set to 25 u, under restraints that keep the channel whole, its back bonds free of anions, the anions apart and the film unpolarised. Then r²SCAN relaxed it for up to about eight steps at one k-point, with the channel's inner planes held, and lined up the two sides by the potentials at their atoms. The insulator's edges are medians over 6 cells of the glass alone, which PET-MAD quenched and r²SCAN relaxed. They are from PBE0 with 1/ε∞ of exact exchange, in one snapshot of PET-MAD's zero-point and 300 K vibrations. The channel's edges are HSE06's at r²SCAN's lattice, with the valence edge raised as spin–orbit coupling raises r²SCAN's. The code is our DFT code, but for the channel's lattice and spin–orbit shift and the glass's ε∞, which are VASP's.", "check_against_measurements": {"summary": "This method failed its check, against internal photoemission from one group on 12 channels and photoemission from seven groups on silicon. Between channels, a change in the insulator's conduction edge over the channel's valence edge was 0.68 eV off (root mean square), where 0.5 was allowed and predicting no change gives 0.70. A change of insulator was 0.69 eV off for electrons, against 0.64, and 0.87 for holes, against 0.92. Without silica, both were about twice as far off as predicting no change. Against internal photoemission, the conduction edges of insulators other than silica lay 0.5 eV too low on silicon, on average, and 0.5 eV too high on germanium. Barriers for holes were 0.7 eV too high on average, and Al₂O₃'s and HfO₂'s on silicon 0.9 to 2.3 eV too high. Nine of the alloy channels weren't compared, SiGe among them. The channel's gap, which the barrier for electrons subtracts, is unchecked, as are the density, the permittivity and the bonds.", "properties": {}}, "caveats": ["The potential feels no long-range field, and it sets where the ions near the interface end up, and so the interface's dipole. Melting eight pairs again in r²SCAN moved their mean barriers by up to 0.7 eV, and the standard errors leave that out.", "A stack has a gap if r²SCAN gives it over 0.3 eV at its one k-point. The others are averaged in, and the mean is unsound if they are the majority.", "By our own rule, a cell is partly crystallised if its cations' strongest Bragg peak is over half a perfect crystal's. Glassy ones have 0.15 to 0.4 of it, and some lie between.", "The hybrid's gaps of these glasses can miss those of real films by about 2 eV either way. Silica's is 9.9 eV against a measured 8.9 (Afanas'ev and Stesmans, 2000)."], "this_stack": {"electron_barrier_ev": 1.63, "hole_barrier_ev": 2.425, "r2scan_gap_at_one_k_point_ev": 1.652}, "mean_of_all_stacks": {"electron_barrier_ev": 1.161, "hole_barrier_ev": 2.893, "percent_with_a_gap": 100.0}, "partly_crystallised": false, "strongest_bragg_peak_of_the_cations": 0.184, "mean_atom_of_the_channel_faces": {"bonds_to_insulator_anions": 2.5, "bonds_to_insulator_cations": 0.438, "bonds_along_the_face": 0.0, "share_with_under_four_bonds": 0.0}, "largest_force_left_ev_angstrom": 0.049, "quench_ps": 14.1, "structure_from_learned_potential": {"lattice_angstrom": [[11.81, 0.0, 0.0], [0.0, 11.81, 0.0], [0.0, 0.0, 32.249]], "sites_fractional": [["In", 0.9938, 0.9823, 0.4395], ["In", 0.3039, 0.3059, 0.4452], ["In", 0.025, 0.5427, 0.4725], ["In", 0.2682, 0.7589, 0.4596], ["In", 0.4899, 0.0179, 0.4563], ["In", 0.7371, 0.2269, 0.4653], ["In", 0.5349, 0.5193, 0.4647], ["In", 0.7495, 0.7737, 0.4626], ["P", 0.1341, 0.4067, 0.4132], ["P", 0.3866, 0.141, 0.4058], ["P", 0.1471, 0.872, 0.4063], ["P", 0.3904, 0.6254, 0.4156], ["P", 0.6439, 0.38, 0.4171], ["P", 0.8749, 0.1382, 0.4112], ["P", 0.6181, 0.8831, 0.4137], ["P", 0.8815, 0.6369, 0.4182], ["In", 0.0131, 0.2671, 0.3686], ["In", 0.2595, 0.0103, 0.3636], ["In", 0.002, 0.748, 0.3669], ["In", 0.2609, 0.5134, 0.3653], ["In", 0.5187, 0.2662, 0.3651], ["In", 0.7492, 0.0037, 0.3669], ["In", 0.5033, 0.7531, 0.3667], ["In", 0.7644, 0.5088, 0.3695], ["P", 0.125, 0.125, 0.3204], ["P", 0.375, 0.375, 0.3204], ["P", 0.125, 0.625, 0.3204], ["P", 0.375, 0.875, 0.3204], ["P", 0.625, 0.125, 0.3204], ["P", 0.875, 0.375, 0.3204], ["P", 0.625, 0.625, 0.3204], ["P", 0.875, 0.875, 0.3204], ["In", 0.0, 0.0, 0.2747], ["In", 0.25, 0.25, 0.2747], ["In", 0.0, 0.5, 0.2747], ["In", 0.25, 0.75, 0.2747], ["In", 0.5, 0.0, 0.2747], ["In", 0.75, 0.25, 0.2747], ["In", 0.5, 0.5, 0.2747], ["In", 0.75, 0.75, 0.2747], ["P", 0.125, 0.375, 0.2289], ["P", 0.375, 0.125, 0.2289], ["P", 0.125, 0.875, 0.2289], ["P", 0.375, 0.625, 0.2289], ["P", 0.625, 0.375, 0.2289], ["P", 0.875, 0.125, 0.2289], ["P", 0.625, 0.875, 0.2289], ["P", 0.875, 0.625, 0.2289], ["In", 0.0, 0.25, 0.1831], ["In", 0.25, 0.0, 0.1831], ["In", 0.0, 0.75, 0.1831], ["In", 0.25, 0.5, 0.1831], ["In", 0.5, 0.25, 0.1831], ["In", 0.75, 0.0, 0.1831], ["In", 0.5, 0.75, 0.1831], ["In", 0.75, 0.5, 0.1831], ["P", 0.125, 0.125, 0.1373], ["P", 0.375, 0.375, 0.1373], ["P", 0.125, 0.625, 0.1373], ["P", 0.375, 0.875, 0.1373], ["P", 0.625, 0.125, 0.1373], ["P", 0.875, 0.375, 0.1373], ["P", 0.625, 0.625, 0.1373], ["P", 0.875, 0.875, 0.1373], ["In", 0.0025, 0.9984, 0.0931], ["In", 0.2607, 0.242, 0.0903], ["In", 0.0027, 0.5021, 0.0931], ["In", 0.2521, 0.7464, 0.0914], ["In", 0.5018, 0.9959, 0.0898], ["In", 0.7443, 0.2526, 0.0918], ["In", 0.5038, 0.4956, 0.0897], ["In", 0.7558, 0.7435, 0.0913], ["P", 0.1355, 0.3826, 0.0512], ["P", 0.3923, 0.1275, 0.0427], ["P", 0.1334, 0.8798, 0.0471], ["P", 0.3717, 0.6172, 0.0426], ["P", 0.6305, 0.3743, 0.0401], ["P", 0.8653, 0.1161, 0.0494], ["P", 0.6242, 0.8577, 0.046], ["P", 0.8908, 0.6293, 0.0444], ["In", 0.0018, 0.2472, 0.017], ["In", 0.2602, 0.9987, 0.0009], ["In", 0.9923, 0.7835, 0.0011], ["In", 0.2656, 0.4796, 0.9951], ["In", 0.514, 0.2536, 0.9852], ["In", 0.7408, 0.9926, 0.0028], ["In", 0.4909, 0.7463, 0.998], ["In", 0.786, 0.483, 0.0008], ["Ga", 0.2165, 0.492, 0.5668], ["O", 0.8876, 0.1266, 0.8443], ["Al", 0.8854, 0.2754, 0.8548], ["Ga", 0.0006, 0.5002, 0.847], ["Al", 0.3755, 0.2075, 0.882], ["O", 0.1933, 0.3749, 0.7088], ["O", 0.1645, 0.4483, 0.6193], ["O", 0.3879, 0.167, 0.6178], ["Ga", 0.029, 0.4857, 0.7385], ["Ga", 0.6494, 0.0413, 0.7706], ["Ga", 0.4506, 0.3743, 0.5389], ["O", 0.6423, 0.1777, 0.7473], ["Ga", 0.0646, 0.2774, 0.7012], ["Al", 0.0889, 0.7514, 0.5359], ["O", 0.3069, 0.634, 0.7745], ["O", 0.1116, 0.7032, 0.4857], ["O", 0.9445, 0.4185, 0.5856], ["O", 0.159, 0.4672, 0.5137], ["O", 0.5791, 0.3922, 0.8472], ["O", 0.1373, 0.8725, 0.8551], ["O", 0.3225, 0.9802, 0.4869], ["O", 0.6501, 0.6465, 0.4925], ["O", 0.1668, 0.2184, 0.6311], ["Ga", 0.8785, 0.4011, 0.5325], ["O", 0.3607, 0.3498, 0.8633], ["O", 0.7868, 0.2335, 0.6104], ["O", 0.9047, 0.3627, 0.9788], ["Al", 0.0672, 0.3304, 0.6096], ["Ga", 0.1933, 0.5106, 0.6729], ["O", 0.135, 0.907, 0.7146], ["O", 0.7868, 0.9845, 0.7586], ["O", 0.1319, 0.4715, 0.7837], ["O", 0.6301, 0.0228, 0.8286], ["Ga", 0.6369, 0.3133, 0.8916], ["Al", 0.2315, 0.8527, 0.6722], ["O", 0.2947, 0.7797, 0.9091], ["O", 0.1496, 0.7787, 0.7822], ["Al", 0.1424, 0.8944, 0.911], ["O", 0.913, 0.7922, 0.7992], ["Ga", 0.1981, 0.0764, 0.5041], ["O", 0.7463, 0.6163, 0.582], ["Al", 0.4878, 0.8671, 0.733], ["Al", 0.0782, 0.7741, 0.7302], ["O", 0.97, 0.3525, 0.8212], ["O", 0.3464, 0.3243, 0.9825], ["O", 0.8334, 0.0438, 0.5541], ["Ga", 0.3645, 0.6434, 0.9051], ["O", 0.4128, 0.8933, 0.9789], ["Al", 0.4118, 0.2032, 0.6712], ["O", 0.9049, 0.5584, 0.5244], ["O", 0.8602, 0.8837, 0.9769], ["O", 0.1903, 0.7021, 0.7006], ["Ga", 0.6801, 0.1718, 0.6932], ["Al", 0.4793, 0.975, 0.8298], ["O", 0.765, 0.9584, 0.9042], ["O", 0.303, 0.6175, 0.5802], ["O", 0.93, 0.6823, 0.6279], ["O", 0.4942, 0.9619, 0.8907], ["O", 0.5482, 0.1454, 0.664], ["O", 0.0547, 0.8107, 0.9426], ["O", 0.1351, 0.4162, 0.863], ["Ga", 0.9896, 0.3809, 0.9314], ["O", 0.1284, 0.1583, 0.8395], ["O", 0.3117, 0.3518, 0.5634], ["Ga", 0.2624, 0.2069, 0.5846], ["Ga", 0.2438, 0.3978, 0.9011], ["O", 0.4691, 0.5288, 0.525], ["O", 0.3808, 0.7801, 0.5106], ["O", 0.8775, 0.8956, 0.477], ["Ga", 0.84, 0.0604, 0.6159], ["O", 0.555, 0.517, 0.6331], ["O", 0.2418, 0.0129, 0.7776], ["O", 0.7214, 0.6746, 0.6713], ["O", 0.5431, 0.5614, 0.8014], ["O", 0.4303, 0.3873, 0.7722], ["O", 0.6933, 0.8486, 0.5258], ["O", 0.7627, 0.3086, 0.6924], ["O", 0.4819, 0.1946, 0.9194], ["O", 0.9791, 0.3006, 0.6534], ["O", 0.8553, 0.5336, 0.7308], ["Al", 0.1585, 0.6236, 0.7913], ["Ga", 0.9007, 0.8905, 0.9208], ["O", 0.4419, 0.3488, 0.4811], ["O", 0.9464, 0.5097, 0.9025], ["O", 0.8088, 0.488, 0.6464], ["Al", 0.434, 0.6753, 0.8024], ["O", 0.1346, 0.1438, 0.9915], ["O", 0.7754, 0.3636, 0.8662], ["O", 0.5586, 0.9236, 0.6345], ["O", 0.1209, 0.8152, 0.6331], ["Ga", 0.5084, 0.0657, 0.6108], ["O", 0.5016, 0.6547, 0.9386], ["O", 0.3921, 0.8383, 0.822], ["Al", 0.331, 0.6851, 0.7215], ["Al", 0.6901, 0.5716, 0.6308], ["O", 0.7386, 0.7163, 0.7617], ["O", 0.9646, 0.3582, 0.4872], ["O", 0.2467, 0.9864, 0.9334], ["O", 0.2479, 0.2281, 0.909], ["Ga", 0.6866, 0.0007, 0.5348], ["O", 0.2407, 0.261, 0.7829], ["Al", 0.2147, 0.7374, 0.5993], ["O", 0.3277, 0.1658, 0.7159], ["O", 0.6183, 0.0931, 0.9741], ["O", 0.0389, 0.5314, 0.6841], ["Ga", 0.8707, 0.6405, 0.7778], ["Al", 0.4644, 0.8346, 0.6082], ["Ga", 0.2402, 0.8762, 0.8086], ["O", 0.7529, 0.597, 0.9518], ["O", 0.1379, 0.3801, 0.9515], ["O", 0.3762, 0.1031, 0.8404], ["O", 0.9289, 0.7769, 0.7107], ["O", 0.3899, 0.5979, 0.8512], ["Ga", 0.116, 0.0776, 0.6484], ["O", 0.3575, 0.8373, 0.7093], ["Ga", 0.5858, 0.069, 0.9193], ["O", 0.1002, 0.2607, 0.5618], ["O", 0.187, 0.2155, 0.4815], ["O", 0.9926, 0.0159, 0.6228], ["Ga", 0.4404, 0.4491, 0.8302], ["Al", 0.8373, 0.3428, 0.6444], ["O", 0.0947, 0.6402, 0.5729], ["O", 0.0846, 0.6342, 0.8406], ["Ga", 0.6362, 0.6815, 0.7202], ["Al", 0.8096, 0.3875, 0.7364], ["Ga", 0.0132, 0.7748, 0.8415], ["Ga", 0.8857, 0.6207, 0.6786], ["Ga", 0.1022, 0.3199, 0.5104], ["Ga", 0.4179, 0.6608, 0.5454], ["Al", 0.4742, 0.4835, 0.6753], ["O", 0.2492, 0.0059, 0.6642], ["O", 0.2544, 0.0677, 0.5561], ["O", 0.4904, 0.7224, 0.7507], ["O", 0.3323, 0.7946, 0.6291], ["Al", 0.2506, 0.1311, 0.8096], ["O", 0.2956, 0.5229, 0.9311], ["O", 0.6355, 0.0853, 0.4885], ["Al", 0.3257, 0.9196, 0.5392], ["Ga", 0.831, 0.6207, 0.8995], ["O", 0.7065, 0.4145, 0.777], ["Al", 0.6825, 0.2416, 0.5701], ["O", 0.0574, 0.0133, 0.5002], ["O", 0.4393, 0.9463, 0.5723], ["O", 0.7639, 0.2935, 0.5259], ["O", 0.629, 0.0976, 0.5753], ["O", 0.0289, 0.6361, 0.7588], ["O", 0.094, 0.1282, 0.7058], ["Ga", 0.2221, 0.2419, 0.9639], ["Ga", 0.8334, 0.8455, 0.7513], ["O", 0.9735, 0.8268, 0.558], ["Ga", 0.1277, 0.3313, 0.8139], ["O", 0.6851, 0.1662, 0.8918], ["Ga", 0.7573, 0.0515, 0.8601], ["Ga", 0.3796, 0.9023, 0.9234], ["Ga", 0.6163, 0.5524, 0.9256], ["O", 0.6912, 0.5796, 0.8754], ["Ga", 0.6975, 0.9064, 0.6613], ["Al", 0.2158, 0.0413, 0.7203], ["O", 0.6218, 0.8508, 0.7078], ["Al", 0.564, 0.4557, 0.7627], ["O", 0.5035, 0.9709, 0.7715], ["O", 0.5293, 0.7254, 0.5786], ["O", 0.8121, 0.8917, 0.6221], ["O", 0.6026, 0.3982, 0.9383], ["Ga", 0.9667, 0.8387, 0.6197], ["Al", 0.0222, 0.1193, 0.8748], ["Al", 0.712, 0.4738, 0.8329], ["O", 0.0183, 0.9959, 0.9042], ["O", 0.901, 0.7572, 0.8859], ["O", 0.4208, 0.3463, 0.689], ["O", 0.2074, 0.8308, 0.5538], ["O", 0.8542, 0.5515, 0.8244], ["Al", 0.3235, 0.3137, 0.7368], ["O", 0.3461, 0.5632, 0.686], ["O", 0.76, 0.0558, 0.6675], ["Ga", 0.6636, 0.7037, 0.547], ["O", 0.5709, 0.5284, 0.7159], ["Ga", 0.9325, 0.9495, 0.5276], ["Ga", 0.9302, 0.5869, 0.5824], ["O", 0.9589, 0.3415, 0.7385], ["O", 0.5637, 0.3213, 0.5691], ["O", 0.9732, 0.2497, 0.8998]]}, "structure_after_r2scan": {"lattice_angstrom": [[11.81, 0.0, 0.0], [0.0, 11.81, 0.0], [0.0, 0.0, 32.249]], "sites_fractional": [["In", 0.9764, 0.9739, 0.4401], ["In", 0.2855, 0.3004, 0.4456], ["In", 0.0029, 0.5353, 0.4724], ["In", 0.248, 0.7503, 0.4597], ["In", 0.4732, 0.0128, 0.4564], ["In", 0.725, 0.2193, 0.4652], ["In", 0.5167, 0.5106, 0.465], ["In", 0.7303, 0.7667, 0.4632], ["P", 0.1213, 0.4049, 0.4128], ["P", 0.3752, 0.1391, 0.406], ["P", 0.1348, 0.8693, 0.4071], ["P", 0.3782, 0.6218, 0.416], ["P", 0.6345, 0.376, 0.4181], ["P", 0.8648, 0.1337, 0.4113], ["P", 0.6056, 0.8805, 0.4137], ["P", 0.8684, 0.6348, 0.4182], ["In", 0.0071, 0.2611, 0.3689], ["In", 0.2528, 0.0041, 0.3641], ["In", 0.9951, 0.7419, 0.367], ["In", 0.2546, 0.5072, 0.3654], ["In", 0.513, 0.2613, 0.366], ["In", 0.7425, 0.998, 0.3671], ["In", 0.4962, 0.7468, 0.367], ["In", 0.7571, 0.5028, 0.3697], ["P", 0.125, 0.125, 0.3204], ["P", 0.375, 0.375, 0.3204], ["P", 0.125, 0.625, 0.3204], ["P", 0.375, 0.875, 0.3204], ["P", 0.625, 0.125, 0.3204], ["P", 0.875, 0.375, 0.3204], ["P", 0.625, 0.625, 0.3204], ["P", 0.875, 0.875, 0.3204], ["In", 0.0, 0.0, 0.2747], ["In", 0.25, 0.25, 0.2747], ["In", 0.0, 0.5, 0.2747], ["In", 0.25, 0.75, 0.2747], ["In", 0.5, 0.0, 0.2747], ["In", 0.75, 0.25, 0.2747], ["In", 0.5, 0.5, 0.2747], ["In", 0.75, 0.75, 0.2747], ["P", 0.125, 0.375, 0.2289], ["P", 0.375, 0.125, 0.2289], ["P", 0.125, 0.875, 0.2289], ["P", 0.375, 0.625, 0.2289], ["P", 0.625, 0.375, 0.2289], ["P", 0.875, 0.125, 0.2289], ["P", 0.625, 0.875, 0.2289], ["P", 0.875, 0.625, 0.2289], ["In", 0.0, 0.25, 0.1831], ["In", 0.25, 0.0, 0.1831], ["In", 0.0, 0.75, 0.1831], ["In", 0.25, 0.5, 0.1831], ["In", 0.5, 0.25, 0.1831], ["In", 0.75, 0.0, 0.1831], ["In", 0.5, 0.75, 0.1831], ["In", 0.75, 0.5, 0.1831], ["P", 0.125, 0.125, 0.1373], ["P", 0.375, 0.375, 0.1373], ["P", 0.125, 0.625, 0.1373], ["P", 0.375, 0.875, 0.1373], ["P", 0.625, 0.125, 0.1373], ["P", 0.875, 0.375, 0.1373], ["P", 0.625, 0.625, 0.1373], ["P", 0.875, 0.875, 0.1373], ["In", 0.0007, 0.9986, 0.0927], ["In", 0.261, 0.2408, 0.0901], ["In", 0.0015, 0.5023, 0.0934], ["In", 0.2532, 0.7441, 0.0916], ["In", 0.5011, 0.9952, 0.0892], ["In", 0.744, 0.2519, 0.0917], ["In", 0.5032, 0.4948, 0.0898], ["In", 0.7541, 0.7444, 0.091], ["P", 0.1297, 0.3784, 0.0512], ["P", 0.3877, 0.1229, 0.0412], ["P", 0.128, 0.8731, 0.0478], ["P", 0.3664, 0.6103, 0.0422], ["P", 0.6242, 0.3693, 0.0404], ["P", 0.8578, 0.1102, 0.0485], ["P", 0.6192, 0.8539, 0.0446], ["P", 0.8852, 0.6239, 0.0442], ["In", 0.9948, 0.2428, 0.0173], ["In", 0.2511, 0.9914, 0.0012], ["In", 0.9859, 0.7766, 0.002], ["In", 0.2555, 0.4724, 0.9948], ["In", 0.5059, 0.2513, 0.9847], ["In", 0.732, 0.9897, 0.0001], ["In", 0.4848, 0.7388, 0.9974], ["In", 0.7793, 0.4769, 0.0018], ["Ga", 0.1904, 0.4812, 0.5667], ["O", 0.8687, 0.1042, 0.8447], ["Al", 0.8607, 0.2532, 0.8554], ["Ga", 0.9767, 0.4812, 0.8466], ["Al", 0.3558, 0.1949, 0.8799], ["O", 0.1646, 0.3618, 0.709], ["O", 0.138, 0.4377, 0.6192], ["O", 0.3607, 0.1561, 0.6176], ["Ga", 0.004, 0.469, 0.7387], ["Ga", 0.6262, 0.0234, 0.7708], ["Ga", 0.4276, 0.3673, 0.5392], ["O", 0.6162, 0.1608, 0.7482], ["Ga", 0.0366, 0.2629, 0.7008], ["Al", 0.0632, 0.7433, 0.5355], ["O", 0.2791, 0.6191, 0.7743], ["O", 0.0895, 0.6959, 0.4853], ["O", 0.921, 0.4101, 0.5846], ["O", 0.1344, 0.4574, 0.5134], ["O", 0.5535, 0.3784, 0.8476], ["O", 0.1172, 0.8542, 0.8554], ["O", 0.3029, 0.9746, 0.4869], ["O", 0.6295, 0.6391, 0.4922], ["O", 0.1384, 0.2069, 0.6306], ["Ga", 0.8542, 0.3933, 0.532], ["O", 0.3332, 0.3357, 0.8609], ["O", 0.76, 0.2205, 0.6106], ["O", 0.8919, 0.3523, 0.9793], ["Al", 0.0393, 0.3207, 0.6092], ["Ga", 0.1658, 0.4988, 0.673], ["O", 0.1085, 0.8912, 0.7148], ["O", 0.7635, 0.9685, 0.7578], ["O", 0.1052, 0.4543, 0.7847], ["O", 0.6098, 0.9999, 0.8285], ["Ga", 0.6086, 0.2907, 0.8905], ["Al", 0.204, 0.8389, 0.6722], ["O", 0.2761, 0.7662, 0.9099], ["O", 0.122, 0.7632, 0.7826], ["Al", 0.127, 0.8757, 0.9113], ["O", 0.8874, 0.7745, 0.8001], ["Ga", 0.1776, 0.0699, 0.5032], ["O", 0.7188, 0.6056, 0.5818], ["Al", 0.4607, 0.8521, 0.7327], ["Al", 0.0519, 0.7578, 0.7303], ["O", 0.9455, 0.3313, 0.8219], ["O", 0.3364, 0.317, 0.9819], ["O", 0.8096, 0.0349, 0.5548], ["Ga", 0.3458, 0.6299, 0.9053], ["O", 0.403, 0.8836, 0.9783], ["Al", 0.384, 0.1904, 0.671], ["O", 0.8795, 0.5505, 0.5237], ["O", 0.8527, 0.8761, 0.978], ["O", 0.1636, 0.6862, 0.7004], ["Ga", 0.6518, 0.1582, 0.694], ["Al", 0.4568, 0.9592, 0.8296], ["O", 0.7475, 0.9383, 0.9056], ["O", 0.2761, 0.6076, 0.5796], ["O", 0.903, 0.6694, 0.628], ["O", 0.4732, 0.95, 0.8903], ["O", 0.5208, 0.1337, 0.6642], ["O", 0.0403, 0.7892, 0.9421], ["O", 0.1095, 0.3971, 0.8641], ["Ga", 0.9719, 0.3634, 0.9304], ["O", 0.1087, 0.1419, 0.8406], ["O", 0.2877, 0.3426, 0.5631], ["Ga", 0.2362, 0.1983, 0.5844], ["Ga", 0.222, 0.3826, 0.9009], ["O", 0.447, 0.5214, 0.5251], ["O", 0.3564, 0.7718, 0.5112], ["O", 0.8576, 0.8894, 0.4772], ["Ga", 0.8129, 0.0481, 0.6164], ["O", 0.5265, 0.5063, 0.633], ["O", 0.216, 0.997, 0.7771], ["O", 0.6952, 0.6596, 0.6714], ["O", 0.5132, 0.5474, 0.8003], ["O", 0.4036, 0.3713, 0.7715], ["O", 0.6691, 0.8403, 0.5258], ["O", 0.7344, 0.295, 0.6931], ["O", 0.4711, 0.1893, 0.914], ["O", 0.9511, 0.2886, 0.653], ["O", 0.8276, 0.5186, 0.7305], ["Al", 0.1322, 0.6068, 0.7916], ["Ga", 0.885, 0.8721, 0.9215], ["O", 0.4235, 0.3413, 0.4814], ["O", 0.9223, 0.4909, 0.902], ["O", 0.7802, 0.4731, 0.6455], ["Al", 0.4064, 0.6611, 0.8022], ["O", 0.1268, 0.135, 0.9937], ["O", 0.7499, 0.3415, 0.8653], ["O", 0.5321, 0.9129, 0.6348], ["O", 0.0937, 0.8019, 0.6331], ["Ga", 0.4821, 0.0551, 0.6105], ["O", 0.4835, 0.6379, 0.9384], ["O", 0.3684, 0.8226, 0.8216], ["Al", 0.3046, 0.6705, 0.7214], ["Al", 0.6625, 0.5587, 0.6304], ["O", 0.7128, 0.7011, 0.7618], ["O", 0.9397, 0.3497, 0.4864], ["O", 0.2285, 0.9708, 0.9341], ["O", 0.2349, 0.2122, 0.9102], ["Ga", 0.6643, 0.9921, 0.5347], ["O", 0.2136, 0.2442, 0.7822], ["Al", 0.1878, 0.727, 0.5988], ["O", 0.2992, 0.1522, 0.7153], ["O", 0.6028, 0.0865, 0.9725], ["O", 0.011, 0.5169, 0.6842], ["Ga", 0.8445, 0.6237, 0.778], ["Al", 0.4376, 0.8248, 0.6085], ["Ga", 0.2158, 0.8604, 0.808], ["O", 0.7332, 0.5833, 0.9521], ["O", 0.1198, 0.3633, 0.9512], ["O", 0.3544, 0.0881, 0.8391], ["O", 0.9037, 0.7607, 0.7111], ["O", 0.3637, 0.5849, 0.8511], ["Ga", 0.0895, 0.0654, 0.6477], ["O", 0.3295, 0.823, 0.7094], ["Ga", 0.5663, 0.0564, 0.9184], ["O", 0.0759, 0.2532, 0.5611], ["O", 0.1648, 0.2083, 0.4801], ["O", 0.9653, 0.0035, 0.6229], ["Ga", 0.4158, 0.4364, 0.8298], ["Al", 0.8082, 0.3282, 0.6452], ["O", 0.068, 0.6315, 0.5721], ["O", 0.0602, 0.6163, 0.8409], ["Ga", 0.6101, 0.6667, 0.7203], ["Al", 0.783, 0.3732, 0.737], ["Ga", 0.9918, 0.7579, 0.8416], ["Ga", 0.8587, 0.6043, 0.6783], ["Ga", 0.0775, 0.3103, 0.5093], ["Ga", 0.3924, 0.6516, 0.5457], ["Al", 0.4472, 0.4699, 0.6752], ["O", 0.2209, 0.992, 0.664], ["O", 0.2296, 0.0598, 0.5556], ["O", 0.4623, 0.7073, 0.75], ["O", 0.3054, 0.7829, 0.629], ["Al", 0.2273, 0.115, 0.809], ["O", 0.2753, 0.5092, 0.9304], ["O", 0.6202, 0.0778, 0.488], ["Al", 0.3002, 0.9114, 0.5391], ["Ga", 0.8102, 0.6041, 0.8997], ["O", 0.6794, 0.3998, 0.7772], ["Al", 0.6578, 0.2311, 0.5699], ["O", 0.0361, 0.0067, 0.5008], ["O", 0.4123, 0.9366, 0.573], ["O", 0.7414, 0.2838, 0.5263], ["O", 0.6017, 0.0875, 0.5745], ["O", 0.0035, 0.6189, 0.759], ["O", 0.0659, 0.1137, 0.7052], ["Ga", 0.2121, 0.2321, 0.9649], ["Ga", 0.8098, 0.829, 0.7521], ["O", 0.9476, 0.8177, 0.558], ["Ga", 0.1029, 0.3123, 0.8147], ["O", 0.6698, 0.1461, 0.89], ["Ga", 0.7382, 0.0277, 0.8602], ["Ga", 0.3617, 0.8888, 0.9238], ["Ga", 0.5978, 0.5338, 0.9261], ["O", 0.6711, 0.5601, 0.8756], ["Ga", 0.6703, 0.8941, 0.6616], ["Al", 0.1874, 0.0267, 0.72], ["O", 0.5944, 0.8358, 0.7076], ["Al", 0.5369, 0.4407, 0.7624], ["O", 0.4791, 0.9554, 0.7713], ["O", 0.5037, 0.7171, 0.5787], ["O", 0.7851, 0.8791, 0.6226], ["O", 0.5845, 0.3796, 0.9381], ["Ga", 0.9394, 0.8259, 0.6198], ["Al", 0.0021, 0.1006, 0.8755], ["Al", 0.6906, 0.4531, 0.8334], ["O", 0.0014, 0.9772, 0.9049], ["O", 0.8807, 0.7401, 0.8862], ["O", 0.3923, 0.3331, 0.6887], ["O", 0.1817, 0.8222, 0.5538], ["O", 0.8308, 0.5312, 0.8236], ["Al", 0.2957, 0.2997, 0.7367], ["O", 0.3193, 0.5493, 0.6859], ["O", 0.7316, 0.0436, 0.6675], ["Ga", 0.6381, 0.6952, 0.547], ["O", 0.5447, 0.5135, 0.7157], ["Ga", 0.911, 0.9432, 0.5281], ["Ga", 0.9052, 0.5771, 0.5818], ["O", 0.9312, 0.3264, 0.7384], ["O", 0.5402, 0.3125, 0.5691], ["O", 0.9501, 0.23, 0.9003]]}, "definitions": "The barrier for holes is the channel's valence edge less the insulator's, and that for electrons is the insulator's conduction edge less the channel's. By our own rule, the glass's valence edge passes over one filled level for every 20 anions, which in oxides usually puts it 0.2 to 0.7 eV under the highest, and with nitrogen can put it further. Its conduction edge passes over up to as many empty levels that are spread over fewer than ten atoms.", "run_times": ["r²SCAN and HSE06 on the channel's crystal in our DFT code (8 atoms): 28 s on 16 vCPUs (AMD EPYC).", "melt, quench and vibrations of the glass with PET-MAD, 6 runs (125 atoms): 1,431 to 3,516 s each on 4 vCPUs (AMD EPYC, Intel Xeon).", "r²SCAN relaxation of the glass in our DFT code, 6 runs (125 atoms): 185 to 654 s each on 16 vCPUs (AMD EPYC, Intel Xeon).", "levels of the glass in our DFT code, once with HSE06 and twice with dielectric-dependent PBE0, 6 runs (125 atoms): 289 to 630 s each on 16 vCPUs (AMD EPYC, Intel Xeon).", "melt and quench of the insulator on the channel with PET-MAD, 10 runs (270 atoms): 1,260 to 2,231 s each on 16 vCPUs (AMD EPYC).", "r²SCAN relaxation of the stack in our DFT code, 10 runs (270 atoms): 179 to 487 s each on 16 vCPUs (AMD EPYC, Intel Xeon)."]}